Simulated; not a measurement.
{"formula": "C12H17BO4S", "space_group": "P-1", "property": "refractive index and optical absorption", "method": {"name": "r²SCAN+rVV10 by independent particles, moved to HSE06's gap, without excitons, local fields, phonons or spin–orbit coupling", "program": "dft", "known_error": "In our tests on three crystals of molecules or rare-gas atoms the refractive index was 6 to 9% too high, partly because their relaxed cells are denser than the measured ones."}, "notes": ["Local fields, which are strong in a molecule or a molecular ion, would lower the index most along its bonds, and can halve the birefringence, though they hardly changed a carbonate's.", "The onsets rest on HSE06's gap, which is too narrow in such crystals, and leave out excitons, which lower a real edge and so take back much of that error, or reverse it. In our two tests, that gap lay 0.3 and 0.4 eV above the measured edge of absorption.", "Coordinates of k are in the reciprocal axes of the conventional cell.", "The remaining notes are on the crystal's structure and ground state.", "In a crystal of molecules, the gap in r²SCAN+rVV10 was typically 35 to 45% narrower than by G₀W₀ in our tests."], "caution": "Some of these results are doubtful; see the notes after them.", "values": {"refractive_index_at_long_wavelengths": 1.68, "electronic_permittivity": 2.82, "refractive_index_at_589_nm": 1.71, "refractive_index_at_589_nm_by_polarisation": {"at 57° from a": 1.55, "at 21° from b": 1.76, "at 33° from a": 1.81}, "birefringence_at_long_wavelengths": 0.228, "birefringence_at_589_nm": 0.262, "abbe_number": 27, "onset_of_direct_absorption_at_1_per_μm_eV": 4.45, "onset_above_band_gap_eV": 0.02, "onset_of_direct_absorption_at_10_per_μm_eV": 4.45, "direct_absorption_at_589_nm_per_μm": 0, "efficiency_of_an_ideal_solar_cell_0.5_μm_thick_by_direct_absorption_percent": 0.0}, "structure": {"cell": {"a": 7.692, "b": 9.117, "c": 9.901, "alpha": 85.2, "beta": 67.54, "gamma": 80.24}, "sites": [["C", "2i", 0.0088, 0.4251, 0.3157], ["C", "2i", 0.0227, 0.2042, 0.2076], ["C", "2i", 0.0529, 0.6418, 0.773], ["C", "2i", 0.1445, 0.1548, 0.2797], ["C", "2i", 0.1693, 0.6529, 0.9554], ["C", "2i", 0.1785, 0.815, 0.9138], ["C", "2i", 0.2887, 0.1731, 0.7122], ["C", "2i", 0.38, 0.6184, 0.2669], ["C", "2i", 0.4034, 0.7893, 0.4885], ["C", "2i", 0.4254, 0.2242, 0.9344], ["C", "2i", 0.433, 0.7724, 0.2223], ["C", "2i", 0.4977, 0.842, 0.3313], ["H", "2i", 0.0269, 0.4601, 0.6518], ["H", "2i", 0.04, 0.6391, 0.0506], ["H", "2i", 0.1725, 0.8764, 1.0057], ["H", "2i", 0.22, 0.1211, 0.8184], ["H", "2i", 0.2289, 0.2909, 0.7169], ["H", "2i", 0.2492, 0.8026, 0.5206], ["H", "2i", 0.2616, 0.6195, 0.3721], ["H", "2i", 0.2561, 0.1215, 0.6309], ["H", "2i", 0.2933, 0.6022, 0.9794], ["H", "2i", 0.3086, 0.8286, 0.8192], ["H", "2i", 0.297, 0.3039, 0.9487], ["H", "2i", 0.3376, 0.5765, 0.1859], ["H", "2i", 0.3842, 0.1138, 0.9664], ["H", "2i", 0.4366, 0.8559, 0.5595], ["H", "2i", 0.4557, 0.6725, 0.5039], ["H", "2i", 0.5015, 0.5415, 0.2743], ["H", "2i", 0.4886, 0.2532, 1.0084], ["B", "2i", 0.2741, 0.007, 0.2774], ["O", "2i", 0.0161, 0.8819, 0.8792], ["O", "2i", 0.1733, 0.5701, 0.8363], ["O", "2i", 0.2621, 0.875, 0.2275], ["O", "2i", 0.4215, 0.9992, 0.325], ["S", "2i", 0.1609, 0.3011, 0.3725]], "relaxed_in": "r²SCAN+rVV10", "starting_structure": "a measured one from the Crystallography Open Database"}, "ground_state": {"method": "r²SCAN+rVV10", "program": "dft", "energy_above_hull_meV_per_atom": 194, "magnetic_order": "none"}, "notes_on_the_results": {"notes": ["Every transition is moved up by 0.83 eV, which makes the least direct gap 4.45 eV, as in HSE06. That is also its band gap, to within 0.02 eV.", "The transition across r²SCAN+rVV10's least direct gap, at a point near k = (0.56, −0.02, 0.26), is weak: its Kane energy 2|p|²/m is 0.90 eV, as a mean over polarisations. The first transition at that point whose mean Kane energy is 1 eV or more lies 2.56 eV higher. But absorption is strong just above that gap, so the transition across the least direct gap doesn't describe the edge.", "Some polarisation reaches 1 per μm at 4.45 eV, but from 5.06 to 5.70 eV none does, and only at 5.93 eV do they all. The first polarisation lies at 33° from a and the last at 56° from a, 89° apart. In between, the strongest absorption falls back to 0.00 per μm, at 5.10 eV.", "Up to 11 eV, the mean ε₂, smoothed by 0.1 eV, has peaks of 3.4 at 4.6 eV, 0.27 at 5.8 eV and 1.2 at 7.0 eV.", "A weaker band lies below the main absorption, and the onset at 1 per μm may be either's."]}, "run_times": {"this_property": ["HSE06 single point with band energies (70 atoms, 12 k-points, bands at 8 k-points): 32 s on 32 vCPUs (Intel Xeon).", "r²SCAN+rVV10 single point with independent-particle optics (70 atoms, 36 k-points, 258 bands, k·p interpolation between the k-points): 64 s on 16 vCPUs (Intel Xeon).", "r²SCAN+rVV10 single point with independent-particle optics (70 atoms, 36 k-points, 1 k-point for the optics, 103 empty bands): 30 s on 16 vCPUs (Intel Xeon).", "Together these used 42 vCPU-minutes."]}}